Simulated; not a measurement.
{"formula": "CaAlO(BO3)", "space_group": "Ccc2", "property": "point defect", "of": {"defect": "N on O's site", "site": ["O", "8d", 0.1881, 0.3611, 0.3169]}, "method": {"name": "r²SCAN supercell at one k-point, searched from several starting structures in PBEsol, corrected for its size, and set against HSE06's band edges", "program": "VASP 6.6.1, with our DFT code for the band edges and the permittivity, and pydefect 0.10.1 for the correction", "known_error": "Twenty-four acceptors' levels were 0.26 eV from measured ones on average, and mostly too deep; formation energies were 0.5 eV off for Schottky and Frenkel pairs, nearly all in halides, and a like calculation of neutral oxygen vacancies was 0.8 eV off."}, "notes": ["Only the nearest neighbours are listed, so longer bonds may be left out.", "The remaining notes are on the crystal's structure and ground state.", "The gap in r²SCAN is typically 20 to 30% too narrow, by our tests."], "caution": "Some of these results are doubtful; see the notes after them.", "structure": {"cell": {"a": 8.259, "b": 15.232, "c": 5.751}, "sites": [["Ca", "8d", 0.1426, 0.093, 0], ["Al", "8d", 0.0136, 0.294, 0.2713], ["B", "8d", 0.2368, 0.39, 0.5342], ["O", "8d", 0.0316, 0.2332, 0.018], ["O", "8d", 0.131, 0.0579, 0.5632], ["O", "8d", 0.1511, 0.3671, 0.7316], ["O", "8d", 0.1881, 0.3611, 0.3169]], "relaxed_in": "r²SCAN", "starting_structure": "a measured one from the Crystallography Open Database"}, "values": {"stable_charges": null, "transition_levels": null, "formation_energy_with_fermi_level_at_valence_band_top_eV": null, "formation_energy_with_fermi_level_in_mid_gap_eV": null}, "ground_state": {"method": "r²SCAN", "program": "our DFT code", "energy_above_hull_meV_per_atom": 10, "magnetic_order": "none"}, "notes_on_the_results": {"notes": ["Charges from +3 to −1 were calculated, in a supercell of 84 atoms whose images lie 10.1 Å apart. There, at one mean-value k-point, away from Γ, VASP relaxed 17 defect structures with PBEsol, and then, with r²SCAN, the best at each charge that the defect held. A relaxation stops, often at its first step in the second functional, once it is predicted to gain under 4 meV more in the first or 8 meV in the second, and that gain is counted. One that runs out of steps may have up to 50 meV left. The size correction (after Kumagai and Oba) uses a static permittivity of 5.4 to 8.5 by axis. Of three sites it is on the one that is lowest at a charge of −1, by 0.12 and 0.60 eV in PBEsol. Its other charges were started only there, and on another site its levels may differ. Of the four sites that O has, only three were calculated.", "The band edges are HSE06's, by our DFT code, 6.6 eV apart. Aligned by the mean electrostatic potential, HSE06's valence-band top lies 0.84 eV below r²SCAN's, and its conduction-band bottom 0.30 eV above r²SCAN's, whose gap is 5.45 eV with the supercell's settings. Unless it is said below, a deep level stays put while those edges move, so its depth changes by that edge's shift.", "The defect's levels aren't settled, since at a charge of +3 the whole cell rearranged. Started from the same rearrangement, the perfect supercell gains nothing that matters in PBEsol, so the rearrangement is the defect's own, and reaches too far for this cell.", "The study goes on without counting those runs of the defect, so none of the numbers below is settled. As the Fermi level rises through the gap, the defect's charge goes from +3 to +2, then 0, then −1. (+3/+2) lies 0.19 eV above the valence-band top and 6.40 eV below the conduction-band bottom. (+2/0) lies 1.13 eV above the valence-band top and 5.46 eV below the conduction-band bottom. It takes more than one electron at once (negative U), and there the charge +1 lies 0.49 eV higher. (0/−1) lies 3.25 eV above the valence-band top and 3.34 eV below the conduction-band bottom. A missing state could only deepen the acceptor level.", "At a charge of −1, it has 1 B at 1.39 Å and 1 Al at 1.80 Å, where O had 1 B at 1.38 Å and 1 Al at 1.79 Å. At a charge of 0, with one unpaired electron and 79% of the atoms' spin on one N, it has 1 B at 1.47 Å and 1 Al at 1.88 Å, where O had 1 B at 1.38 Å and 1 Al at 1.79 Å. At a charge of +2, with one unpaired electron and 84% of the atoms' spin on one N and one O, it has 1 O at 1.37 Å, 1 B at 1.56 Å and 1 Al at 1.96 Å, where O had 1 B at 1.38 Å and 1 Al at 1.79 Å, and lies 0.8 Å off the site, and 2 O atoms have moved 0.8 to 1.1 Å towards the defect's site. At a charge of +3, it has 1 O at 1.24 Å, 1 B at 1.54 Å and 1 Al at 1.97 Å, where O had 1 B at 1.38 Å and 1 Al at 1.79 Å, and lies 0.5 Å off the site, and one O atom has moved 1.6 Å towards the defect's site.", "Formation energy, not settled: 2.88 eV with the Fermi level in mid-gap (0.49 eV at the valence-band top and −0.41 eV at the conduction-band bottom), under the conditions of growth that favour the defect most, with chemical potentials, counted from the elements at 0 K, of −1.03 eV for N and −3.37 eV for O, in equilibrium with N₂ gas at 1000 K and 1 bar, solid Ca₂B₂O₅ from the Materials Project, solid BN from the Materials Project and solid Ca₃(BO₃)₂ from the Materials Project. Where the energy is below zero, the defect would form until it had moved the Fermi level. These energies put the crystal 10 meV per atom above its competing phases of other formulas, which is within the functional's error, so it is taken as level with them, which narrows the chemical potentials' range or fixes them.", "At a charge of 0 the defect can capture an electron from the conduction-band bottom, which frees 3.34 eV. Its luminescence isn't settled, since its levels aren't, so these numbers are only for information. The atoms then move, by 1.7 amu^½ Å in mass-weighted distance, and give 1.30 eV to phonons, so the emission peaks at 2.05 eV. Of that relaxation, 0.43 eV is the correction for the cell's size, mostly for the ions' polarisation beyond it. The motion and its forces are only those within the cell. By the forces that set off that motion, the phonons' mean energy is 98 meV, and so the Huang–Rhys factor is 13. That makes the band 0.84 eV wide at half its height in the cold, and 0.86 eV at 300 K. The two states' parabolas cross 0.81 eV up, which is the classical barrier to capture without light. Any error in HSE06's gap passes into these energies.", "At a charge of +3 at least one starting structure didn't settle, or rearranged the whole cell, and is left out. That near the valence-band top, and at so high a charge, (+3/+2) may not lie in the gap at all, given the error of the correction for the cell's size.", "These further numbers aren't settled. Another state at a charge of +3 isn't counted, since the whole cell rearranged. If it is counted, then by r²SCAN's own states, at +3, +2, +1, 0 and −1, (+3/0) lies 1.14 eV above the valence-band top."]}, "run_times": {"this_property": ["Our DFT code, r²SCAN single point (28 atoms, 24 k-points): 9 s on 4 vCPUs (AMD EPYC).", "Our DFT code, HSE06 single point (28 atoms, 24 k-points): 47 s on 16 vCPUs (AMD EPYC).", "Our DFT code, r²SCAN single point with band energies (28 atoms, 48 k-points, bands at 4 k-points): 24 s on 4 vCPUs (AMD EPYC).", "Our DFT code, r²SCAN DFPT Γ-point phonons, permittivity and Born charges with their ground state (28 atoms, 24 k-points, further k-points of its own for the field's response): 74 s on 16 vCPUs (AMD EPYC).", "pydefect, finite-size charge corrections, 22 runs: 2 to 4 s each on 4 vCPUs (AMD EPYC), summing to 60 s.", "Its runs, timed or not, include those on the perfect crystal, and any on an element, but not those behind its hull of competing phases."]}}